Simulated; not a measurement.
{"formula": "CdAlI4", "space_group": "P-1", "property": "orbital make-up of the electronic states", "method": {"name": "r²SCAN+rVV10, with Löwdin's projections of the states", "program": "our DFT code", "known_error": "In our tests on 61 crystals, our DFT code and VASP agreed within 0.05 eV on a centre and 1 point on a share nine times in ten, but another choice of orbitals often changes a share by 10 to 60% of itself, and typically moves a centre by 0.1 eV, or by 0.3 for an early metal's d and 0.7 for a metal's p."}, "notes": ["Our DFT code projects the states on free atoms' orbitals, made orthogonal by Löwdin's method, and our own script averages over energy, so counts and shares are approximate.", "A shell's centre is the mean energy of the middle 80% of its filled states, over all its element's atoms, and its marks are the means around their 10% and 90% points. Its count includes its share of the bonds, so a formally empty shell has one too.", "In our tests against measurement (in arXiv:1505.05245 and arXiv:2007.11150), r²SCAN put the d states of Zn and Cd 1.6 to 3.2 eV too high.", "Energies are from the valence-band top, and states are counted down to −17 eV. A shell may have gaps between its marks, so its centre is a mean and needn't be a level. Weight in a distant band can pull a mark far out, and the centre too.", "The shares of the highest filled and the lowest empty state are means over any states that are degenerate with them. Those within 0.3 eV can differ, since a flatter band nearby can outweigh that state.", "These states are calculated without spin–orbit coupling, which would split I 5p.", "The remaining notes are on the crystal's structure and ground state.", "The gap of a halide in r²SCAN+rVV10 is typically 25 to 35% too narrow, by our tests."], "values": {"filled_shells": {"Cd 4d": {"electrons_per_atom": 10.0, "centre_eV": -7.56, "lower_mark_eV": -8.0, "upper_mark_eV": -7.2}, "Al 3p": {"electrons_per_atom": 1.8, "centre_eV": null, "lower_mark_eV": null, "upper_mark_eV": -2.0}, "I 5p": {"electrons_per_atom": 5.3, "centre_eV": -1.78, "lower_mark_eV": -3.8, "upper_mark_eV": -0.5}}, "shares_within_0.3_eV_of_the_valence_band_top_percent": {"I 5p": 62, "Al 3p": 1, "the rest": 37}, "shares_within_0.3_eV_of_the_conduction_band_bottom_percent": {"I 5p": 20, "Al 3p": 3, "the rest": 77}, "shares_of_the_highest_filled_state_percent": {"I 5p": 52, "Al 3p": 1, "the rest": 47}, "shares_of_the_lowest_empty_state_percent": {"I 5p": 13, "Al 3p": 7, "the rest": 79}}, "structure": {"cell": {"a": 7.273, "b": 7.275, "c": 10.477, "alpha": 76.38, "beta": 83.13, "gamma": 59.89}, "sites": [["Cd", "2i", 0.0022, 0.4547, 0.1311], ["Al", "2i", 0.3334, 0.7544, 0.2324], ["I", "2i", 0.0135, 0.7049, 0.3229], ["I", "2i", 0.3138, 0.0595, 0.3266], ["I", "2i", 0.3287, 0.5972, 0.6768], ["I", "2i", 0.3343, 0.8384, 0.9878]], "relaxed_in": "r²SCAN+rVV10", "starting_structure": "a guess, made by putting other elements into another crystal's structure, and relaxing or resizing it with learned potentials"}, "ground_state": {"method": "r²SCAN+rVV10", "program": "our DFT code", "energy_above_hull_meV_per_atom": 11, "magnetic_order": "none"}, "notes_on_the_results": {"notes": ["Part of Al 3p lies far down, among the s bands, which pull its lower mark down to −12.2 eV, and can pull its centre too, which comes out at −5.60 eV, so neither is given as a value.", "The rest of the states lies in shells that aren't named, such as most elements' outer s, or in no orbital, as between the atoms. At the conduction-band bottom and highest filled state it is so large that the named shells are a poor description. Most metals' empty p shells aren't projected on, so their neighbours' counts and shares take in part of that weight."]}, "run_times": {"this_property": ["Our DFT code, r²SCAN+rVV10 single point with density of states (12 atoms, 48 k-points, 486-point k-mesh for the density of states): 87 s on 16 vCPUs (Intel Xeon)."]}}